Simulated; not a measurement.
{"formula": "Eu(H2SO4)2(HSO4)2", "space_group": "P-1", "property": "magnetic ordering temperature, exchange couplings and magnons", "method": {"name": "r²SCAN+U (U = 5.4 eV on Eu) linear response, with a classical Monte Carlo", "program": "The DFT code and UppASD 6.0.2", "known_error": "It gave 0.5 to 2.9 times the measured one, and came within a quarter for none."}, "notes": ["These values belong to the calculated collinear order, which may well not be the real one, and another order would have others.", "The spins are turned slightly, with all the electrons free to relax, and the energy is mapped on E = −Σ J e·e over pairs of unit vectors, so a positive J favours parallel spins.", "The Curie–Weiss temperature is much rougher than an ordering temperature, and can have the wrong sign where couplings compete.", "A coupling's neighbours are the number of such pairs that an atom of its first site has, on average.", "With the same couplings, quantum spins S would have mean-field and Curie–Weiss temperatures (S + 1)/S times as large as these classical ones.", "The model leaves out the spins' dipolar energy, which matters where they order at a few kelvin.", "With a U the couplings and magnons may still be too strong. Classical spins order too low, which can hide that in the temperature.", "The remaining notes are on the crystal's structure and ground state.", "r²SCAN can make the volume of a compound of divalent Eu 5% too small.", "Going by its formulas, the lowest mixture of competing phases holds more trivalent Eu than the crystal does. r²SCAN binds that ion too weakly, and so puts the crystal too low against that mixture, by up to about 20 meV per atom.", "r²SCAN puts europium's filled 4f states too high, so the real gap may be much wider than r²SCAN's.", "r²SCAN+rVV10 can choose the wrong magnetic order, or give one to a crystal that really has none."], "caution": "Some of these results are doubtful; see the notes after them.", "structure": {"cell": {"a": 4.771, "b": 8.18, "c": 8.553, "alpha": 89.73, "beta": 72.94, "gamma": 77.9}, "sites": [["Eu", "1a", 0, 0, 0], ["H", "2i", 0.2653, 0.0396, 0.4132], ["H", "2i", 0.3114, 0.4661, 0.6444], ["H", "2i", 0.3197, 0.5382, 0.1974], ["S", "2i", 0.0797, 0.3406, 0.2616], ["S", "2i", 0.5166, 0.8232, 0.2624], ["O", "2i", 0.0555, 0.7442, 0.8344], ["O", "2i", 0.1638, 0.5479, 0.6001], ["O", "2i", 0.2341, 0.4605, 0.1431], ["O", "2i", 0.2849, 0.2392, 0.3355], ["O", "2i", 0.1839, 0.1598, 0.7421], ["O", "2i", 0.2872, 0.9169, 0.422], ["O", "2i", 0.4357, 0.8957, 0.121], ["O", "2i", 0.4803, 0.6494, 0.2809]], "relaxed_in": "r²SCAN+rVV10", "starting_structure": "a guess, made by putting other elements into another crystal's structure, and relaxing or resizing it with learned potentials"}, "values": {"curie_temperature_K": null, "mean_field_temperature_K": 0.68, "curie_weiss_temperature_K": 0.68, "model_keeps_the_order": true, "magnon_bandwidth_meV": 0.1, "mean_spins_with_what_they_induce_μB": {"Eu": 7.0}, "chief_couplings": [{"pair": "Eu–Eu", "distance_Å": 4.77, "neighbours": 2, "J_meV": 0.09}]}, "ground_state": {"method": "r²SCAN+rVV10", "program": "dft", "energy_above_hull_meV_per_atom": 35, "magnetic_order": "ferromagnetic", "kind_of_order_is_decided_in_this_method": false}, "notes_on_the_results": {"notes": ["Europium's couplings are weak, so they can be sensitive to the PAW data, to the U, and to the orbitals on which that acts, which here are orthogonalised pseudo-atomic ones.", "In this calculation it is an insulator.", "All of one atom's couplings add up to: Eu +0.18 meV. The model fades them out between 7 and 14 Å, and each sum is of the faded ones, though the chief couplings are given whole.", "In the model this order is stable against every small turn, so no spiral, canting or other order lies lower.", "In a classical Monte Carlo (UppASD) it orders at 0.06 K, against 0.68 K in mean field. Its couplings of over a twentieth of the strongest join the spins only into chains. The Monte Carlo's figure then rests on what little holds the order together, and on the shape of the sample that was simulated, so it isn't given as a value. Whether and where the real crystal orders would also depend on quantum fluctuations and on the anisotropy, which is left out.", "The magnons are from linear spin-wave theory without anisotropy, and the long waves' energy doesn't go as the square of their wavevector, so no stiffness is given for them.", "The response is on a k-mesh of 72 points, with a smearing of 0.05 eV.", "The remaining notes are on the crystal's structure and ground state.", "The crystal's relaxation moved far from the starting structure.", "The magnetic order is undecided, since the lowest states are too close to rank with confidence.", "The gap depends on the order: in r²SCAN+rVV10 and on the same k-points, another state, with opposed spins and no net moment, has a gap that is 0.05 eV wider."]}, "run_times": {"this_property": ["r²SCAN+U single point (27 atoms, 64 k-points, spin-polarised, light settings): 20 s on 16 vCPUs (Intel Xeon).", "r²SCAN+U single point with exchange couplings (27 atoms, 72 k-points, spin-polarised): 5.2 min on 8 vCPUs (Intel Xeon).", "UppASD, classical Heisenberg Monte Carlo temperature scan with the model's ground state and spin waves (1 spin and 17 couplings per cell, supercells of some thousands of spins): 1.7 min on 2 vCPUs (Intel Xeon).", "Together these used 51 vCPU-minutes."]}}